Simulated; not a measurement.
{"formula": "KCuSbBr6", "space_group": "C2", "property": "magnetic ordering temperature, exchange couplings and magnons", "method": {"name": "r²SCAN+U+rVV10 (U = 3 eV on Cu) fit to collinear orders' energies, with a classical Monte Carlo", "program": "The DFT code and UppASD 6.0.2", "known_error": "Our tests had too few crystals with such spins to give its error."}, "notes": ["These values belong to the calculated collinear order, which may well not be the real one, and another order would have others.", "The couplings are from the energies of collinear orders, with the relaxed crystal held. 12 runs were made, in cells of up to 36 atoms. The k-meshes have 18 to 45 points.", "The Curie–Weiss temperature is much rougher than an ordering temperature, and can have the wrong sign where couplings compete.", "With the same couplings, quantum spins S would have mean-field and Curie–Weiss temperatures (S + 1)/S times as large as these classical ones.", "With a U the couplings and magnons may still be too strong. Classical spins order too low, which can hide that in the temperature.", "The values leave out spin–orbit coupling.", "The remaining notes are on the crystal's structure and ground state.", "In our tests on five chlorides and bromides, the gap in r²SCAN with a U was up to 1.5 eV too narrow.", "r²SCAN+U+rVV10 can choose the wrong magnetic order, or give one to a crystal that really has none."], "caution": "Some of these results are doubtful; see the notes after them.", "values": {"neel_temperature_K": null}, "structure": {"cell": {"a": 7.308, "b": 11.778, "c": 6.869, "beta": 95.51}, "sites": [["K", "2a", 0, 0, 0], ["Cu", "2b", 0, 0.3169, 0.5], ["Sb", "2b", 0, 0.6598, 0.5], ["Br", "4c", 0.1186, 0.4603, 0.7355], ["Br", "4c", 0.1835, 0.8016, 0.7536], ["Br", "4c", 0.1754, 0.1702, 0.6957]], "relaxed_in": "r²SCAN+U+rVV10 (U = 3 eV on Cu)", "starting_structure": "a calculated one from the Alexandria database"}, "ground_state": {"method": "r²SCAN+U+rVV10", "program": "dft", "energy_above_hull_meV_per_atom": 61, "magnetic_order": "antiferromagnetic", "kind_of_order_is_decided_in_this_method": false}, "notes_on_the_results": {"notes": ["The fit is too poor for any of the figures below to be given as a value. Such a misfit comes from couplings of more than two spins, from orbitals that are filled differently in different orders, or from longer couplings than could be fitted.", "They are fitted to E = −Σ J e·e over pairs of unit vectors, so a positive J favours parallel spins. There are 3 couplings, out to 7.3 Å, which take in those of longer bonds. Of the couplings, 2 are too small to tell from none, and taken as none. The fit misses the energies by 0.20 meV per spin, where those energies span 0.97 meV per spin. The spins are Cu 1.0 μB, by the orders' net moments.", "The chief couplings in meV, each with the first atom's number of such neighbours and how their spins lie: Cu–Cu −0.16 (4 at 6.93 Å, opposed).", "All of one atom's couplings add up to: Cu +0.65 meV. In such a sum each counts as positive where it favours this order. In the model, parallel spins lie 0.65 meV per spin above this order, with the structure held.", "In the model this order is stable against every small turn, so no spiral, canting or other order lies lower.", "In a classical Monte Carlo (UppASD) it orders at 1.0 K, against 2.5 K in mean field. In one direction its order has next to no stiffness, since its layers or chains are hardly coupled or since couplings cancel, and a lone layer or chain of such spins never quite orders. So the Monte Carlo's figure is only an estimate: the temperature at which the order spreads across the finite sample that was simulated, or across one of its layers. Whether and where the real crystal orders would depend on its anisotropy and on quantum fluctuations, which are left out. The Curie–Weiss temperature is −2.5 K for these classical spins.", "Magnons, by UppASD's linear spin-wave theory without anisotropy: their band is 1.3 meV wide, and long waves travel at 1.2 km/s in the fastest direction. The long waves' speed in the slowest direction couldn't be settled.", "The remaining notes are on the crystal's structure and ground state.", "The magnetic order is undecided, since the lowest states are too close to rank with confidence.", "The gap depends on the order: in r²SCAN+U+rVV10 and on the same k-points, another state, with a net moment of 1.0 μB per formula unit, has a gap that is 0.12 eV narrower."]}, "run_times": {"this_property": ["r²SCAN+U+rVV10 single point, 12 runs (spin-polarised): from 17 s (18 atoms, 45 k-points) to 57 s (36 atoms, 18 k-points) on 16 vCPUs (Intel Xeon), summing to 6.1 min.", "UppASD, classical Heisenberg Monte Carlo temperature scan with the model's ground state and spin waves (2 spins and 4 couplings per cell, supercells of some thousands of spins): 56 s on 16 vCPUs (AMD EPYC).", "Together these used 1.9 vCPU-hours."]}}